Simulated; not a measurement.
{"defect": "C in place of Si (an antisite)", "passivant": "H", "place": "5.8 Å into the 4H-SiC from interface 1, the Si face, (0001), of 4H-SiC under nitrided SiO₂", "stack": "nitrided SiO₂ on the polar faces of 4H-SiC", "series": ["H beside C on the Si site of 4H-SiC in a stack of nitrided SiO₂ on the polar faces of 4H-SiC, by its depth at interface 1, the Si face, (0001), of 4H-SiC under nitrided SiO₂"], "model": "The clean cell has 283 atoms and is 11.1 × 11.1 Å in the plane. It repeats 15 Å of 4H-SiC and 12 Å of amorphous SiO₂, with no vacuum. In the plane the 4H-SiC has r²SCAN's lattice constant (a = 3.078 Å). The film is one small, fully bonded network of about 2.3 g/cm³, which stands in for the glass. It has five N atoms near interface 1, but its band edges and permittivity are taken as the pure oxide's. Interface 1 has six Si–O and five Si–N bonds to the film, with one C adatom on three Si. Interface 2 has three C–Si and three C–O bonds to the film, with eight threefold N atoms in place of C. The cell is one of 48 networks that were annealed by switching bonds under a model of springs, with three H atoms on chosen sorts of site. The learned potential PET-MAD relaxed the lowest, and r²SCAN chose among eight for a low energy, a clean gap, a small field in the channel and a usual density. The cell was aged until 47 anneals and pushes with PET-MAD proposed nothing that r²SCAN put 0.01 eV lower. r²SCAN then relaxed its atoms and its period. A real interface has many local structures, and this is only one.", "method": "Plane-wave PAW DFT in our DFT code, with waves that fade out about a cutoff of 510 eV and end at 561, the one k-point (¼, ¼, ¼) and 0.01 eV of Gaussian smearing. The meta-GGA r²SCAN and the screened hybrid HSE06 each relaxed all the atoms, at a fixed lattice. The learned potential PET-MAD, which knows no charge, relaxed 50 starts of the bare defect and 72 with the passivant, and proposed their forms. Rough neutral single points, and then the relaxed states' orbitals, suggested which charges could be stable with the Fermi level between about -0.3 and 3.4 eV on HSE06's scale below. No charge past ±4 was tried, nor past ±2 in a cell that differs from the clean one only by an O atom or an added H. r²SCAN relaxed the likeliest forms, and any that were built by rule, with the charge +4, +3, +2, +1, 0, −1 or −2 when bare and +3, +2, +1, 0, −1, −2 or −3 with the passivant. In each charge that the bare defect or the passivated one held, it also relaxed any new form among the lowest two that another learned potential found from those forms and 32 or more distortions. For the bare and the passivated defect that search had two rounds, whose starts and forms are counted together, repeats included. The second had more and other distortions, and handed up to twice as many forms to r²SCAN. HSE06 relaxed the lowest of them, and further starts. Each charge's lowest state was then solved again with a free spin and a search for lower electronic states. A charge counts only if it stays at the defect, and its periodic images are removed by this study's own solution of Komsa and Pasquarello's model for layered dielectrics. The single points are only of the charges that HSE06 holds. So small a cell can't show a shallow level. A layer's band edges are calculated apart, in the same functional on a k-mesh, and lined up by the potential at its inner atoms. They are the bulk material's, and lack a thin layer's confinement, though a monolayer's are those of the lone sheet. A crystal's have r²SCAN's shift from spin–orbit coupling, which nothing else has, and a glass's lie in the tails of its bands. No energy has vibrations or temperature.", "known_errors": "Against 10 measured activation energies of H₂'s reaction with dangling bonds and of the H's loss, with zero-point terms, HSE06 was 0.35 eV off on average (16% of their size). That missed our marks, but beat predicting no change between like cases. The others' mean misses were: HISS 0.36 eV (17%), r²SCAN 0.39 eV (18%). At the Si and Ge of a channel, its barriers counted from H₂ in the gas were on average 0.33 eV too low (21%), and its energies to free an H atom 0.48 eV too high (18%). Some of the measured barriers count from H₂ dissolved in the oxide, which could move that first error by 0.1 eV (6%) either way. Those are all in Si, SiGe, SiC or SiO₂, and no other material's, passivant's or step's energy was checked. r²SCAN's anharmonic X–H stretches were on average 2.6% from 12 measured ones, some of them on free surfaces. That failed our check, as it did no better between like cases than predicting no change. Against 10 measured levels of dangling bonds at Si and SiC under SiO₂, HSE06 was 0.58 eV off on average (28% of the gap). That failed our check, as it did no better between like cases than predicting no change. On Si its +1/0 levels were on average 0.31 eV too low (28%), and its 0/−1 levels 0.13 eV too high (12%). On SiC those of a C adatom over a second-layer C, which may not be the measured centre, were 2.01 eV too high (62%). On the hollow site, which was tried afterwards, its +1/0 level was 0.43 eV too low (13%), and its 0/−1 level 0.92 eV too high (28%). Against 46 measured levels of main-group defects in bulk crystals, placed in the middle of such stacks' channels, HSE06 gave a value for 43, and was 0.13 eV off on average (7% of the gap). That missed our marks, but beat predicting no change between like cases. Against 24 measured levels of transition metals placed likewise, HSE06 was 0.18 eV off on average (13% of the gap). That passed our check. Against 9 measured levels in insulators, which are less surely assigned, HSE06 gave a value for 7, and was 0.54 eV off on average (8% of the insulator's calculated gap), mostly too low. That missed our marks, but beat predicting no change between like cases. Against 36 measured valence offsets at insulators, HSE06 was 0.73 eV off on average (36% of their size), mostly too low. That missed our marks, but beat predicting no change between like cases. HSE06's isotropic hyperfine couplings were a median of 22% from 9 measured ones. That missed our marks, but beat predicting no change between like cases. A 4×4 k-mesh moved r²SCAN's formation energies of seven defects by up to 0.03 eV (about 1%) in a stack on Si that is 12 Å wide, and a Si vacancy's by 0.18 eV (about 5%) in one of 11 Å. The search for forms had one round unless the method says two, and it can miss a lower one, above all in a glass. After one round, a harder search put some charge over 0.1 eV lower in r²SCAN in 18 of 70 random defects, by 0.55 eV on average (19% of those formation energies) and up to 1.3. After two, a third round did so in 8 of 50 others, by 0.47 eV on average (23% of those formation energies) and up to 1.0. A state with fewer than two unpaired electrons had our DFT code's light search for lower electronic states, and its standard one lowered none of 180 such states. In 139 defects, VASP's r²SCAN levels on the same structures differed by 0.02 eV on average (0.8% of the first layer's HSE06 gap). In 73 cases drawn at random, a wider search from another seed found a passivated form over 0.1 eV lower in r²SCAN for 21, by up to 3.44 eV (74% of its binding energy). In 69 cases, VASP's r²SCAN binding energy on the same structures differed by 0.03 eV on average (0.5%).", "notes": ["The lone interstitial: In HSE06's charge +1 it brings the new bonds Si106–H284 and C121–H284. In HSE06's charge −1 it brings the new bonds Si76–H284, Si81–H284, Si87–H284 and Si116–H284.", "Bare: At a level outside the gap of 4H-SiC, one of the two charges would in time give its carrier to those bands. It stays at the defect here, since this thin cell's gap is wider or its own atoms hold it.", "The interstitial H that some binding energies count from isn't at the named place in every charge. In HSE06 its charge −1 lies 7.1 Å into the 4H-SiC."], "conventions": "Edges, levels and orbitals count from each functional's own valence edge of 4H-SiC, where that layer comes nearest to the bare defect, though a lone interstitial inside that layer counts from the edge at its own place. A built-in field makes that edge vary with depth, which moves any energy that changes the charge. A binding energy is what it takes to remove the passivant, and a reaction energy is negative where passivation gives energy off. An energy at an edge or at mid-gap has the Fermi level there in 4H-SiC, and each defect in its lowest held charge. Atoms keep their numbers in the clean stack, added ones follow those, and z runs across the layers. Each near atom is at its periodic image nearest the defect, so a bond may cross the cell's edge. An IAO charge is an atom's charge in our DFT code's intrinsic atomic orbitals.", "band_edges_eV": {"HSE06": {"4H-SiC": {"valence": 0.0, "conduction": 3.13}, "amorphous SiO₂": {"valence": -2.49, "conduction": 4.98}}, "HISS": {"4H-SiC": {"valence": 0.0, "conduction": 3.67}, "amorphous SiO₂": {"valence": -2.87, "conduction": 5.67}}, "TASK": {"4H-SiC": {"valence": 0.0, "conduction": 2.96}, "amorphous SiO₂": {"valence": -2.31, "conduction": 6.19}}, "r²SCAN": {"4H-SiC": {"valence": 0.0, "conduction": 2.6}, "amorphous SiO₂": {"valence": -2.06, "conduction": 4.3}}, "G₀W₀ from HSE06, in the bulk crystal, on HSE06's scale, with no like correction to the defect's levels": {"known_error": "G₀W₀'s edges aren't shown to be better than the hybrids'. It has no vertex terms or vibrations, its gap of Si is 1.41 eV, or 26% over the 1.12 measured at room temperature, and a start from r²SCAN made seven crystals' gaps 6 to 15% narrower.", "4H-SiC": {"valence": -0.68, "conduction": 3.01}}}, "binding_energy_eV": {"against a free H atom": {"with both in charge +1": {"HSE06": 3.61, "HISS": 3.66, "r²SCAN": 3.55}, "with both in charge 0": {"HSE06": 2.05, "HISS": 2.21, "r²SCAN": 2.19}, "with both in charge −1": {"HSE06": 2.85, "HISS": 2.85, "r²SCAN": 2.81}, "at the valence edge": {"HSE06": 3.51, "HISS": 3.66, "r²SCAN": 3.27}, "at mid-gap": {"HSE06": 2.05, "HISS": 2.21, "r²SCAN": 2.19}, "at the conduction edge": {"HSE06": 2.51, "HISS": 2.74, "r²SCAN": 2.46}}, "against interstitial H, as found at one place 4.9 Å into the 4H-SiC": {"at the valence edge, where HSE06 gives that the charge +1": {"HSE06": 1.85, "r²SCAN": 1.95}, "at mid-gap, where HSE06 gives that the charge +1": {"HSE06": 1.96, "r²SCAN": 2.17}, "at the conduction edge, where HSE06 gives that the charge −1": {"HSE06": 1.28, "r²SCAN": 1.31}}}, "reaction_energy_at_mid-gap_eV": {"exchanging atoms with H₂ molecules": {"HSE06": 0.21, "HISS": 0.05, "r²SCAN": 0.15}}, "effect on the gap of 4H-SiC": {"bare, it is neutral across the gap; with the passivant, it has a deep level in the gap": ["HSE06", "TASK", "r²SCAN"], "bare, it has a deep level in the gap; with the passivant, it has a deep level in the gap": ["HISS"]}, "lowest_held_charges_as_the_Fermi_level_rises_through_that_gap": {"bare": {"HSE06": ["0"], "HISS": ["+1", "0"], "TASK": ["0"], "r²SCAN": ["0"]}, "passivated": {"HSE06": ["+1", "0", "−1"], "HISS": ["+1", "0", "−1"], "TASK": ["+1", "0", "−1"], "r²SCAN": ["+1", "0", "−1"]}}, "charge_transition_levels_eV": {"bare": {"+2/+1": {"HSE06": -0.37, "HISS": -0.35, "TASK": -0.56}, "+1/0": {"HSE06": -0.11, "HISS": 0.23, "TASK": -0.31, "r²SCAN": -0.28}, "0/−1, which are never the lowest together in HSE06": {"HSE06": 3.48, "HISS": 3.78, "TASK": 3.12, "r²SCAN": 2.95}, "0/−2": {"HSE06": 3.4, "HISS": 3.8, "TASK": 3.07, "r²SCAN": 2.96}, "−1/−2, which are never the lowest together in HSE06": {"HSE06": 3.33, "HISS": 3.82, "TASK": 3.02, "r²SCAN": 2.96}}, "passivated": {"+1/0": {"HSE06": 1.46, "HISS": 1.67, "TASK": 1.21, "r²SCAN": 1.08}, "0/−1": {"HSE06": 2.68, "HISS": 3.15, "TASK": 2.39, "r²SCAN": 2.33}}}, "agreement_of_the_functionals": {"spread_of_the_binding_energy_at_mid-gap": "0.16 eV, or 8% of HSE06's binding energy", "all_give_the_reaction_with_the_elements_one_sign": true}, "bare_at_mid-gap_in_HSE06": [{"charge": "0", "net_spin_moment_mu_B": 0, "atoms": [{"atom": "C284", "bonds_angstrom": {"C122": 1.633, "C91": 1.649, "C94": 1.651, "C92": 1.694}, "bond_angles_degrees": [107.8, 108.7, 109.2, 109.4, 109.7, 111.9], "iao_charge": 0.09}], "new_bonds_angstrom": {"C91–C284": 1.65, "C92–C284": 1.69, "C94–C284": 1.65, "C122–C284": 1.63}, "largest_move_of_a_host_atom_angstrom": {"within 5 Å": 0.23, "beyond": 0.06}, "included_correction_for_periodic_images_eV": 0.0}], "passivated_in_HSE06": [{"charge": "+1", "net_spin_moment_mu_B": 0, "atoms": [{"atom": "C284", "bonds_angstrom": {"C122": 1.502, "C91": 1.511, "C94": 1.512}, "bond_angles_degrees": [118.4, 119.0, 122.0], "iao_charge": 0.17}, {"atom": "H285", "bonds_angstrom": {"C92": 1.078}, "iao_charge": 0.17}], "new_bonds_angstrom": {"C91–C284": 1.51, "C92–H285": 1.08, "C94–C284": 1.51, "C122–C284": 1.5}, "largest_move_of_a_host_atom_angstrom": {"within 5 Å": 0.29, "beyond": 0.12}, "localised_orbitals": [{"eV": 1.74, "spin": "both", "filling": 0.0, "share_on_the_near_atoms": 0.77, "largest_shares": {"C284": 0.3, "C91": 0.06, "C94": 0.06}}], "included_correction_for_periodic_images_eV": 0.07}, {"charge": "0", "net_spin_moment_mu_B": 1, "atoms": [{"atom": "C284", "bonds_angstrom": {"C122": 1.53, "C91": 1.557, "C94": 1.559}, "bond_angles_degrees": [118.3, 119.0, 122.5], "iao_charge": -0.04}, {"atom": "H285", "bonds_angstrom": {"C92": 1.093}, "iao_charge": 0.19}], "new_bonds_angstrom": {"C91–C284": 1.56, "C92–H285": 1.09, "C94–C284": 1.56, "C122–C284": 1.53}, "largest_move_of_a_host_atom_angstrom": {"within 5 Å": 0.26, "beyond": 0.12}, "hirshfeld_spins": {"C284": 0.43}, "hyperfine_couplings_MHz": [{"atom": "C284", "isotope": "C-13", "isotropic": 97.3, "principal_values": [35.2, 35.3, 221.5]}, {"atom": "Si137", "isotope": "Si-29", "isotropic": -89.1, "principal_values": [-103.3, -82.2, -81.9]}, {"atom": "Si110", "isotope": "Si-29", "isotropic": -56.3, "principal_values": [-63.1, -53.6, -52.3]}, {"atom": "Si116", "isotope": "Si-29", "isotropic": -53.7, "principal_values": [-60.5, -51.0, -49.7]}], "localised_orbitals": [{"eV": 1.19, "spin": "up", "filling": 1.0, "share_on_the_near_atoms": 0.78, "largest_shares": {"C284": 0.32, "C91": 0.06, "C94": 0.06}}, {"eV": 3.04, "spin": "down", "filling": 0.0, "share_on_the_near_atoms": 0.71, "largest_shares": {"C284": 0.28, "H285": 0.04, "Si116": 0.04}}], "included_correction_for_periodic_images_eV": 0.0, "near_atoms_angstrom": {"H285": [-0.58, 0.56, -0.27], "C284": [0.58, -0.56, 0.27], "C122": [0.25, -0.24, 1.73], "C94": [1.73, 0.23, -0.42], "C91": [-0.17, -1.74, -0.43], "C92": [-1.33, 1.29, -0.6], "Si137": [-1.1, 1.06, 2.2], "Si77": [-1.21, 1.16, -2.43], "Si79": [1.79, 0.35, -2.34], "Si76": [-0.28, -1.8, -2.35], "Si106": [-1.94, -2.26, 0.15], "Si112": [2.19, 2.04, 0.16], "Si118": [-2.96, 0.65, 0.03], "Si108": [-0.77, 2.94, 0.05], "Si139": [1.85, 0.34, 2.62], "Si136": [-0.26, -1.86, 2.67], "Si110": [3.13, -0.91, 0.14], "Si116": [1.02, -3.1, 0.16], "C102": [2.71, -2.62, -0.5]}}, {"charge": "−1", "net_spin_moment_mu_B": 0, "atoms": [{"atom": "C284", "bonds_angstrom": {"C122": 1.543, "C91": 1.601, "C94": 1.604}, "bond_angles_degrees": [116.7, 117.8, 121.6], "iao_charge": -0.3}, {"atom": "H285", "bonds_angstrom": {"C92": 1.097}, "iao_charge": 0.21}], "new_bonds_angstrom": {"C91–C284": 1.6, "C92–H285": 1.1, "C94–C284": 1.6, "C122–C284": 1.54}, "largest_move_of_a_host_atom_angstrom": {"within 5 Å": 0.24, "beyond": 0.13}, "localised_orbitals": [{"eV": 2.07, "spin": "both", "filling": 1.0, "share_on_the_near_atoms": 0.74, "largest_shares": {"C284": 0.34, "C91": 0.06, "C94": 0.06}}], "included_correction_for_periodic_images_eV": 0.08}], "hydrogen's_vibrations_in_r²SCAN": {"charge": "0", "stretches_with_only_that_bond's_atoms_moving_per_cm": [{"bond": "C92–H285", "length_angstrom": 1.095, "with_H": {"harmonic": 2875, "anharmonic_fundamental": 2637}, "with_D": {"harmonic": 2111, "anharmonic_fundamental": 1985}}], "harmonic_modes_of_its_H_with_all_other_atoms_held_per_cm": [924, 987, 2777], "their_zero_point_energy_eV": {"H": 0.291, "D": 0.206}}, "higher_forms_with_the_passivant": {"charge +1": {"r²SCAN": [{"eV_higher": 0.56, "net_spin_moment_mu_B": 0, "new_bonds_angstrom": {"C91–C284": 1.51, "C92–C284": 1.56, "C94–H285": 1.09, "C122–C284": 1.51}}, {"eV_higher": 1.47, "net_spin_moment_mu_B": 0, "new_bonds_angstrom": {"C91–C284": 1.62, "C92–C284": 1.63, "C92–H285": 1.11, "C94–C284": 1.68, "Si108–H285": 1.69, "C122–C284": 1.65}, "broken_bonds_angstrom": {"C92–Si108": 2.68}}, {"eV_higher": 1.62, "net_spin_moment_mu_B": 0, "new_bonds_angstrom": {"C91–C284": 1.62, "C92–C284": 1.72, "C94–C284": 1.61, "C94–H285": 1.11, "Si112–H285": 1.68, "C122–C284": 1.65}, "broken_bonds_angstrom": {"C94–Si112": 2.59}}]}, "charge 0": {"r²SCAN": [{"eV_higher": 0.65, "net_spin_moment_mu_B": 1, "new_bonds_angstrom": {"C91–C284": 1.56, "C92–C284": 1.59, "C94–H285": 1.1, "C122–C284": 1.55}}, {"eV_higher": 0.68, "net_spin_moment_mu_B": 1, "new_bonds_angstrom": {"C91–H285": 1.1, "C92–C284": 1.59, "C94–C284": 1.56, "C122–C284": 1.55}}, {"eV_higher": 1.45, "net_spin_moment_mu_B": 1, "new_bonds_angstrom": {"C91–C284": 1.56, "C92–H285": 1.09, "C94–C284": 1.56, "C122–C284": 1.54}}, {"eV_higher": 2.92, "net_spin_moment_mu_B": 1, "new_bonds_angstrom": {"C91–C284": 1.64, "C92–C284": 1.72, "C94–C284": 1.67, "Si112–H285": 1.75, "C122–C284": 1.66}}]}, "charge −1": {"r²SCAN": [{"eV_higher": 0.77, "net_spin_moment_mu_B": 0, "new_bonds_angstrom": {"C91–C284": 1.6, "C92–C284": 1.64, "C122–C284": 1.6, "C284–H285": 1.11}}, {"eV_higher": 1.63, "net_spin_moment_mu_B": 0, "new_bonds_angstrom": {"C91–C284": 1.63, "C92–C284": 1.72, "C94–C284": 1.67, "Si108–H285": 1.65, "Si112–H285": 1.6, "C122–C284": 1.67}}]}}, "charges_tried_and_not_held_with_the_passivant": {"r²SCAN": {"+3": "a hole lay in the stack's own filled states, wholly or in part", "+2": "a hole lay in the stack's own filled states, wholly or in part", "−2": "an electron lay in the stack's own empty states, wholly or in part", "−3": "an electron lay in the stack's own empty states, wholly or in part"}}, "run_times": ["r²SCAN relaxation in our DFT code, 44 runs (283 to 284 atoms): 42 to 278 s each on 16 vCPUs (AMD EPYC, Intel Xeon).", "search of the defect's forms with the learned potential PET-MAD, 6 runs (283 to 284 atoms): 352 to 948 s each on 16 vCPUs (AMD EPYC).", "r²SCAN single point with a search for lower states in our DFT code, 9 runs (283 to 284 atoms): 96 to 286 s each on 16 vCPUs (AMD EPYC, Intel Xeon).", "r²SCAN rough single points on the proposed forms in our DFT code, 14 runs (283 to 284 atoms): 34 to 226 s each on 16 vCPUs (AMD EPYC, AMD EPYC 9755, Intel Xeon).", "relaxations with a learned potential, and not DFT, 21 runs (283 to 284 atoms): 4 to 15 s each on one shared H100.", "HSE06 relaxation in our DFT code, 6 runs (283 to 284 atoms): 188 to 584 s each on 16 vCPUs (AMD EPYC).", "HSE06 single point with a search for lower states in our DFT code, 6 runs (283 to 284 atoms): 31 to 38 s each on one H100.", "HSE06 relaxation in our DFT code, 4 runs (283 to 284 atoms): 19 to 21 s each on one H200.", "HSE06 relaxation in our DFT code, 6 runs (283 to 284 atoms): 14 to 22 s each on one H100.", "HSE06 single point with a search for lower states in our DFT code, 6 runs (283 to 284 atoms): 29 to 39 s each on one H200.", "HISS single point with a search for lower states in our DFT code, 7 runs (283 to 284 atoms): 47 to 57 s each on one H100.", "HISS single point with a search for lower states in our DFT code, 2 runs (283 atoms): 56 to 59 s each on one H200.", "TASK single point with a search for lower states in our DFT code, 6 runs (283 atoms): 86 to 464 s each on 16 vCPUs (AMD EPYC).", "r²SCAN relaxation in our DFT code, 31 runs (284 atoms): 10 to 20 s each on one H100.", "r²SCAN single point with a search for lower states in our DFT code, 3 runs (284 atoms): 11 to 13 s each on one H100.", "TASK single point with a search for lower states in our DFT code, 3 runs (284 atoms): 11 to 14 s each on one H100.", "r²SCAN displacements of hydrogen in our DFT code (284 atoms): 1,208 s on 16 vCPUs (AMD EPYC 9755)."]}